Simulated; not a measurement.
{"formula": "Na2PuO2Cl4", "space_group": "C2/m", "property": "relaxed structure and formation energy", "method": {"name": "r²SCAN", "program": "dft", "known_error": "On compounds of Pa to Cm in our tests, with or without rVV10, it missed over 50 measured formation enthalpies by 0.07 to 0.08 eV per atom and 147 volumes by 2.2% on average."}, "notes": ["A learned potential took the relaxation's first steps, and DFT finished it. No distortion of lower symmetry was looked for, except any that an order of spins or orbitals brings, so the crystal may be unstable against one.", "The values with spin–orbit coupling rest on a further run, with no atom moved and the spins started along c. All the others leave it out. With Pa to Cm we haven't tested the coupling's effect on the formation energy against measurement, and it can differ much between functionals and between programs.", "The hull is built from a list of measured and predicted phases of these elements, in the same method. Most of those were relaxed by a learned potential and then loosely by DFT, which in a few left the potential's cell as it was.", "In our tests the cohesive energies of Th to Cm missed by up to 1 eV per atom.", "The density takes Pu's mass number as 244.", "The formation energy is relative to bcc Na, distorted δ-Pu (not its usual form, antiferromagnetic in r²SCAN, unlike the real metal), O₂ molecules and Cl₂ molecules.", "Our list of phases has no other structure of this formula, so none was compared.", "A partly filled 5f shell has several states in r²SCAN, and a calculation can end in one that is up to 0.1 eV per atom above the lowest, with another gap and another ranking of the magnetic orders.", "The moments on plutonium are the spins alone, without the orbital moment, which opposes the spin and is usually as large or larger. The real moments on plutonium, and their order, may be quite different, or they may vanish.", "Plutonium has no stable isotope, so this crystal is radioactive.", "r²SCAN can choose the wrong magnetic order, or give one to a crystal that really has none."], "caution": "Some of these results are doubtful; see the notes after them.", "structure": {"cell": {"a": 12.2, "b": 7.26, "c": 4.743, "beta": 94.5}, "sites": [["Na", "4i", 0.3145, 0, 0.2613], ["Pu", "2a", 0, 0, 0], ["O", "4i", 0.0857, 0, 0.7264], ["Cl", "8j", 0.1342, 0.2659, 0.2224]], "relaxed_in": "r²SCAN", "before_relaxation": {"source": "a calculated one, made by putting other elements into a structure from the Materials Project or the Crystallography Open Database and relaxing it with the learned potential PET-OMat", "space_group": "C2/m", "cell": {"a": 12.158, "b": 7.219, "c": 4.981, "beta": 93.26}, "sites": [["Na", "4i", 0.3134, 0, 0.2595], ["Pu", "2a", 0, 0, 0], ["O", "4i", 0.0872, 0, 0.7283], ["Cl", "8j", 0.1324, 0.2641, 0.2175]]}}, "values": {"formation_energy_eV_per_atom": -2.133, "energy_above_hull_meV_per_atom": 33, "cohesive_energy_eV_per_atom": 3.94, "band_gap_eV": 1.42, "gap_is_direct": false, "least_direct_gap_eV": 1.56, "density_g_per_cm3": 3.68, "volume_Å3_per_atom": 23.27, "magnetic_order": "ferromagnetic", "kind_of_order_is_decided_in_this_method": false, "net_moment_μB_per_formula_unit": 2.0, "formation_energy_with_spin_orbit_eV_per_atom": -2.162, "band_gap_with_spin_orbit_eV": 1.38, "dimensions_of_bonding": 3, "is_polar": false, "nearest_neighbours_Å": {"Pu–O": 1.73, "Pu–Cl": 2.69, "Na–Cl": 2.92}, "neighbours": {"Na": "6 Cl (2 at 2.92, 2 at 2.96 and 2 at 3.01 Å) [distorted NaCl₆ trigonal prism]", "Pu": "2 O at 1.73 Å (180° apart) and 4 Cl at 2.69 Å [PuO₂Cl₄ octahedron, uneven bonds, angles 85 to 95°]", "O": "1 Pu at 1.73 Å", "Cl": "1 Pu at 2.69 Å and 3 Na (1 at 2.92, 1 at 2.96 and 1 at 3.01 Å)"}, "shortest_distances_of_other_pairs_Å": {"Na–Pu": 3.94}, "lowest_mixture_of_other_formulas": [{"formula": "PuO2Cl2", "space_group": "Pnma", "share_of_atoms": 0.556, "formation_energy_eV_per_atom": -2.219, "structure_is_by_analogy": true}, {"formula": "NaCl", "space_group": "Fm-3m", "share_of_atoms": 0.444, "formation_energy_eV_per_atom": -2.098, "structure_is_from": "the Materials Project"}], "energy_above_that_mixture_meV_per_atom": 33}, "notes_on_the_results": {"notes": ["The lowest orders that were compared lie within 1 meV per magnetic atom of each other, so in this method the crystal would order only below about 10 K, if at all, unless other pairs of spins couple more strongly.", "Through its 6 Cl, Na shares edges with 6 Na and 1 Pu, and corners with 4 Pu. Through its 2 O and 4 Cl, Pu shares edges with 2 Na, and corners with 8 Na.", "The magnetic order is undecided, since the lowest states are too close to rank with confidence.", "The gap depends on the order: in r²SCAN and on the same k-points, another state, with opposed spins and no net moment, has a gap that is 0.17 eV wider.", "The band gap is indirect, from the zone-boundary point k = (0, 0, 0.5) to the zone-boundary point k = (0.5, 0.5, 0). Both edges of the gap belong to the majority spin. The least direct gap within one spin lies at the zone-boundary point k = (0, 0, 0.5). r²SCAN puts the filled 5f levels of plutonium too high and the empty ones too low, so the real gap may be much wider than r²SCAN's, as it was by 1.5 to 2 eV in our tests of three dioxides. Here k is in the reciprocal axes of the conventional cell."]}, "run_times": {"relaxation_and_ground_state": ["The learned potential PET-OMat, first guess at the structure, which DFT may not use (9 atoms): 10 s on 4 vCPUs (AMD EPYC).", "r²SCAN single point, 10 runs: from 8 s (9 atoms, 30 k-points, light settings) to 44 s (18 atoms, 20 k-points, spin-polarised, light settings) on 4 vCPUs (Intel Xeon), summing to 4.2 min.", "r²SCAN single point, 11 runs (spin-polarised): from 9 s (18 atoms, 24 k-points, light settings) to 82 s (18 atoms, 128 k-points) on 16 vCPUs, summing to 4.7 min.", "r²SCAN relaxation (9 atoms, 48 k-points, spin-polarised, 9 steps): 44 s on 16 vCPUs (Intel Xeon).", "r²SCAN single point with band energies, 3 runs (9 atoms, 256 k-points, spin-polarised): from 17 s (bands at 43 k-points) to 43 s (bands at 17 k-points) on 16 vCPUs, summing to 91 s.", "r²SCAN single point with band energies (9 atoms, 30 k-points, bands at 17 k-points, spin-polarised): 34 s on 4 vCPUs (Intel Xeon).", "r²SCAN+SOC single point with band energies (9 atoms, 30 k-points, bands at 17 k-points): 45 s on 16 vCPUs (Intel Xeon).", "Together these used 2.4 vCPU-hours."]}}